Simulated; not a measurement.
{"formula": "Y2ZrRh2", "space_group": "Immm", "property": "Bader charges", "method": {"name": "r²SCAN, with Bader's analysis of the density", "program": "our DFT code", "known_error": "In our tests on over 100 crystals, our DFT code's and VASP's mean charges of an element differed by 0.01 e in the median, and by about 0.3 e at most, in perchlorates, where our DFT code's match a calculation with all the electrons."}, "notes": ["A Bader charge is not an oxidation state: in a salt it's usually smaller, and in an alloy it also counts how the atoms share the space.", "Our own script averages the atoms' charges, and gives any maximum of the density on a bond between two like atoms of a non-metal or metalloid to those atoms.", "Electrons between the atoms, as in an electride, count as an atom's unless the density has a maximum there."], "structure": {"cell": {"a": 3.953, "b": 6.109, "c": 9.172}, "sites": [["Y", "4i", 0, 0, 0.3016], ["Zr", "2b", 0, 0.5, 0.5], ["Rh", "4g", 0, 0.2787, 0]], "relaxed_in": "r²SCAN", "starting_structure": "a calculated one from the Alexandria database"}, "values": {"mean_charges_e": {"Y": 1.57, "Zr": 0.82, "Rh": -1.98}, "mean_basin_volumes_Å3": {"Y": 16.9, "Zr": 20.3, "Rh": 28.4}}, "ground_state": {"method": "r²SCAN", "program": "our DFT code", "energy_above_hull_meV_per_atom": 37, "magnetic_order": "none"}, "run_times": {"this_property": ["Our DFT code, r²SCAN single point with Bader charges (5 atoms, 864 k-points): 21 s on 4 vCPUs (AMD EPYC)."]}}